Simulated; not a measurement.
{"formula": "BiCoIrO6", "space_group": "P4_2nm", "property": "electric field gradients and quadrupole couplings", "method": {"name": "r²SCAN+U (U = 2.3 eV on Co)", "program": "dft", "known_error": "These runs use the DFT code's usual PAW data, as the ground state did."}, "notes": ["Spin–orbit coupling is left out, which can move the gradients at and beside Bi and Ir. In our tests it moved some heavy elements' by next to nothing, and Bi's in Bi₂Se₃ by over half.", "The gradients are those of the magnetic state, whose order, uneven filling of the orbitals or slight distortion can give a site a gradient or an asymmetry that the structure's symmetry forbids. Where it makes a site's atoms differ, the largest is given. An NQR line leaves out the hyperfine field of that order, which would split it.", "The gradient at Ir depends on how its open d shell is filled, which spin–orbit coupling, left out here, can change. In our tests on four salts of Fe with nearly degenerate d orbitals, the splittings were mostly 1.6 to 3 times too large.", "The remaining notes are on the crystal's structure and ground state.", "The magnetic orders were compared without spin–orbit coupling, which is strong on Ir, and can change which is lowest.", "r²SCAN+U can choose the wrong magnetic order, or give one to a crystal that really has none."], "caution": "Some of these results are doubtful; see the notes after them.", "structure": {"cell": {"a": 4.684, "c": 9.66}, "sites": [["Bi", "2a", 0, 0, 0], ["Co", "2a", 0, 0, 0.3309], ["Ir", "2a", 0, 0, 0.6679], ["O", "4c", 0.1796, 0.1796, 0.5051], ["O", "4c", 0.1938, 0.1938, 0.8187], ["O", "4c", 0.2091, 0.2091, 0.1714]], "relaxed_in": "r²SCAN+U (U = 2.3 eV on Co)", "starting_structure": "a calculated one from the Alexandria database"}, "values": {"sites": {"Bi": {"Vzz_1e21_V_per_m2": 20.6, "asymmetry": 0.3, "Vzz_axis": "at right angles to c", "isotope": "209Bi", "quadrupole_coupling_size_MHz": 210, "highest_NQR_line_MHz": 34.7}, "Co": {"Vzz_1e21_V_per_m2": -10.8, "asymmetry": 0.05, "isotope": "59Co", "quadrupole_coupling_size_MHz": 110, "highest_NQR_line_MHz": 23.5}, "Ir": {"Vzz_1e21_V_per_m2": 16.5, "asymmetry": 0.49, "isotope": "191Ir", "quadrupole_coupling_size_MHz": 325, "highest_NQR_line_MHz": 169}, "O1": {"Vzz_1e21_V_per_m2": 8.81, "asymmetry": 0.98, "isotope": "17O", "quadrupole_coupling_size_MHz": 5.45, "highest_NQR_line_MHz": 1.45}, "O2": {"Vzz_1e21_V_per_m2": -10.2, "asymmetry": 0.56, "isotope": "17O", "quadrupole_coupling_size_MHz": 6.34, "highest_NQR_line_MHz": 1.8}, "O3": {"Vzz_1e21_V_per_m2": -9.43, "asymmetry": 0.88, "isotope": "17O", "quadrupole_coupling_size_MHz": 5.84, "highest_NQR_line_MHz": 1.57}}}, "ground_state": {"method": "r²SCAN+U", "program": "dft", "energy_above_hull_meV_per_atom": 23, "magnetic_order": "antiferromagnetic"}, "notes_on_the_results": {"notes": ["The gradients are for atoms at rest. Vzz is the tensor's principal value of largest size. A coupling is the size of eQVzz/h, for the isotope's tabulated quadrupole moment Q (Stone, IAEA, INDC(NDS)-0833, 2021, and for Bi arXiv:2503.19488). A site's number counts its element's sites in the structure's order.", "By Löwdin's projections in the DFT code, Bi's p orbital along the axis of Vzz holds 0.52 electrons, and the two across it 0.55 each on average. These counts move charge from anions to cations, so they compare only between sites with like neighbours, and to about 0.03 electron. In our tests an imbalance of under 0.2 electron followed the gradient poorly.", "The gradient at Ir is less sure than the known error says.", "Where the asymmetry is near 1, Vzz's sign and axis say little.", "The remaining notes are on the crystal's structure and ground state.", "The electrons with a U may settle in several states, and this is the lowest that a search found in this cell.", "The crystal has moments on Ir, which has no U, and in our tests on such compounds so narrow a gap in r²SCAN+U was typically a seventh of HSE06's.", "We don't give the band gap with spin–orbit coupling, which is in doubt."]}, "run_times": {"this_property": ["r²SCAN+U single point with electric field gradients (36 atoms, 243 k-points, spin-polarised): 2.2 min on 16 vCPUs (Intel Xeon).", "r²SCAN+U single point (36 atoms, 243 k-points, spin-polarised): 60 s on 16 vCPUs (AMD EPYC).", "Together these used 51 vCPU-minutes."]}}